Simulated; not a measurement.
{"formula": "Li2UAt6", "space_group": "P-31m", "property": "band gap", "method": {"name": "HSE06, without phonons or spin–orbit coupling", "program": "dft", "known_error": "We have no test on such magnets, and in our tests on four magnetic dioxides of actinides HSE06 missed the measured gap by 0.3 eV on average."}, "notes": ["Whether the gap is direct is judged in the zone of the magnetic cell, which is twice as large as the crystal's primitive cell and folds its bands.", "Spin–orbit coupling, which is left out, splits the 5f bands of uranium, and may change this gap markedly.", "HSE06 with spin–orbit coupling isn't set up here for magnets.", "The remaining notes are on the crystal's structure and ground state.", "Nearly all the compounds of At from which the hull is built are copies of like elements' compounds, so a missing competing phase is likelier than usual.", "Spin–orbit coupling, left out unless a result names it, is strong in At. In our r²SCAN tests it raised four astatides' formation energies by 0.2 eV per At atom, lowered KAtF₄'s by as much, and narrowed the astatides' gaps by up to 0.9 eV.", "A partly filled 5f shell has several states in r²SCAN, and a calculation can end in one that is up to 0.1 eV per atom above the lowest, with another gap and another ranking of the magnetic orders.", "The ground state's moments on uranium are the spins alone, without the orbital moments that spin–orbit coupling brings. The real moments on uranium, and their order, may be quite different, or they may vanish.", "The ground state's band edges weren't searched for again with spin–orbit coupling, so its gap with that may be too wide. The ground state's two gaps alone don't show whether spin–orbit coupling has inverted the bands.", "r²SCAN+rVV10 can choose the wrong magnetic order, or give one to a crystal that really has none."], "structure": {"cell": {"a": 7.511, "c": 7.163}, "sites": [["Li", "2c", "1/3", "2/3", 0], ["U", "1a", 0, 0, 0], ["At", "6k", 0.335, 0, 0.255]], "relaxed_in": "r²SCAN+rVV10", "starting_structure": "a guess, made by putting other elements into another crystal's structure, with its cell estimated from like compounds, by learned potentials and a fit to DFT's volumes"}, "values": {"band_gap_eV": 2.19, "gap_type": "direct", "least_direct_gap_eV": 2.19, "band_gap_with_spin_orbit_eV": null}, "ground_state": {"method": "r²SCAN+rVV10", "program": "dft", "energy_above_hull_meV_per_atom": 0, "band_gap_eV": 0.87, "band_gap_with_spin_orbit_eV": 0.49, "magnetic_order": "antiferromagnetic"}, "notes_on_the_results": {"notes": ["The remaining notes are on the crystal's structure and ground state.", "The spins lie 7.2 Å or more apart and hardly couple, so they would be paramagnetic at all but the lowest temperatures.", "A run with spin–orbit coupling can settle in several states, so it was started both afresh and from the saved density of a run without the coupling. The start from the density gives the values with the coupling, since it ended 25 meV per uranium atom below the fresh start, which had a gap of 0.46 eV. These starts can't rule out a still lower state. Each run that read the density was on the DFT code, and its time includes a repeat of the run that saved it."]}, "run_times": {"this_property": ["HSE06 single point with band energies, 2 runs (18 atoms, 12 k-points, bands at 3 k-points, spin-polarised): 12 to 37 min each on 32 vCPUs (Intel Xeon).", "PBEsol+U single point, 2 runs (18 atoms, 4 k-points, spin-polarised): 28 to 54 s each on 4 vCPUs (Intel Xeon).", "PBEsol+U search for the lowest filling of the orbitals (18 atoms, 4 k-points, spin-polarised, light settings): 4.2 min on 4 vCPUs (Intel Xeon).", "Together these used 26 vCPU-hours."]}}